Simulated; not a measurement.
{"material": "amorphous B₀.₆Nd₀.₄O₁.₅ on GaN", "family": "amorphous insulators on GaN and silicon carbide", "design": {"channel": "GaN", "host": "B", "guest": "Nd", "share": 0.4, "nitrogen": 0}, "what": "one cell of amorphous B₀.₆Nd₀.₄O₁.₅", "formula": "Nd18B28O69", "method": "Quenched from the melt with the learned potential PET-MAD, which also gave the vibrations, and relaxed with its cell in r²SCAN (our DFT code). The gap with vibrations is from one snapshot, so its difference from the gap at rest is noisy. A gap is at Γ. It passes over one filled level for every 20 anions, and up to as many empty ones that are spread over fewer than ten atoms. The optical permittivity is from r²SCAN in VASP.", "check_against_measurements": {"summary": "Barriers for holes were compared with 18 photoemission values from three groups, mostly of simple oxides on GaN. A change of insulator within one group's values was 0.63 eV off, against 1.03 eV for predicting no change, but among the metal oxides alone it was hardly better than predicting no change. Barriers for electrons failed the same check (1.6 eV off, no better than no change), and oxynitrides, the interface's own dipole and the other properties are unchecked.", "properties": {"barrier for holes": {"bar": "missed, with an error in a change of 0.63 eV, where 0.5 was allowed and predicting no change gives 1.03", "least_change_taken_as_resolved": "0.65 eV"}}, "failed": {"barrier for electrons": "an error in a change of 1.63 eV, against a bar of 0.50 and 1.60 for predicting no change"}}, "known_limit": "Against 12 measured cases on GaN and SiC, ten of this method's conduction edges were within about 0.8 eV, as often high as low. MgO's was about 3 eV too low, and that of an oxide of Al and Ti 1.5 eV too high. So a change in the barrier for electrons between insulators was no better than predicting none. Where our DFT code holds a lanthanide's 4f shell in the core, it uses pslibrary's PAW files with an added f projector. That projector was set by agreement with VASP, so a repeat in VASP isn't wholly independent.", "caveats": ["The learned potential treated Nd as La. DFT has Nd with its 4f shell in the core, so the edges leave out any 4f levels.", "By our own rule, a cell is partly crystallised if its cations' strongest Bragg peak is over half a perfect crystal's. Glassy ones have 0.15 to 0.4 of it, and some lie between.", "The hybrid's gaps of these glasses can miss those of real films by about 2 eV either way. Silica's is 9.9 eV against a measured 8.9 (Afanas'ev and Stesmans, 2000), and MgO's barriers on GaN are 2.3 eV for holes and 0.1 for electrons, against a measured 1.2 and 2.8 (Supardan and colleagues, 2019)."], "quench_ps": 14.7, "partly_crystallised": false, "density_g_cm3": 4.627, "optical_permittivity_zz": 3.087, "gap_ev": {"r2scan": 5.231, "hse06": 6.352, "dielectric_dependent_pbe0": 7.828, "dielectric_dependent_pbe0_with_vibrations": 7.357}, "cations": {"B": {"anions_around": 3.107, "median_bond_angstrom": 1.385}, "Nd": {"anions_around": 7.778, "median_bond_angstrom": 2.468}}, "largest_force_left_ev_angstrom": 0.624, "structure_from_learned_potential": {"lattice_angstrom": [[11.508, 0.0, 0.0], [0.0, 11.508, 0.0], [0.0, 0.0, 11.508]], "sites_fractional": [["Nd", 0.1912, 0.0811, 0.1072], ["B", 0.5752, 0.7716, 0.1735], ["B", 0.9619, 0.1129, 0.1715], ["B", 0.3091, 0.3267, 0.1362], ["B", 0.364, 0.792, 0.6469], ["O", 0.2173, 0.3003, 0.0553], ["O", 0.9132, 0.2439, 0.4466], ["O", 0.5291, 0.9856, 0.4151], ["B", 0.8405, 0.2777, 0.1446], ["Nd", 0.4967, 0.6854, 0.8761], ["O", 0.3508, 0.1126, 0.6606], ["O", 0.8495, 0.0791, 0.8533], ["B", 0.4738, 0.2814, 0.1162], ["O", 0.9716, 0.4607, 0.5225], ["O", 0.0409, 0.306, 0.9524], ["O", 0.7332, 0.5915, 0.537], ["O", 0.5442, 0.7184, 0.0751], ["O", 0.2802, 0.6923, 0.2837], ["O", 0.9683, 0.5627, 0.2734], ["B", 0.3255, 0.0075, 0.6207], ["O", 0.99, 0.0079, 0.1328], ["Nd", 0.21, 0.2507, 0.7267], ["B", 0.9266, 0.3489, 0.9452], ["B", 0.9949, 0.9901, 0.512], ["O", 0.1921, 0.1832, 0.4952], ["O", 0.5042, 0.7806, 0.266], ["Nd", 0.0448, 0.3722, 0.3179], ["O", 0.9593, 0.8862, 0.5483], ["O", 0.0447, 0.1902, 0.2104], ["B", 0.0395, 0.6872, 0.7139], ["O", 0.1245, 0.9606, 0.9337], ["Nd", 0.2735, 0.5594, 0.5858], ["B", 0.5389, 0.4673, 0.3478], ["O", 0.7357, 0.1974, 0.7172], ["O", 0.9339, 0.6304, 0.0778], ["O", 0.325, 0.9197, 0.1347], ["O", 0.6936, 0.8081, 0.1843], ["Nd", 0.3503, 0.8697, 0.3533], ["O", 0.3823, 0.9125, 0.6743], ["Nd", 0.4018, 0.584, 0.1648], ["O", 0.5973, 0.0521, 0.663], ["B", 0.4079, 0.9244, 0.0442], ["O", 0.3423, 0.7161, 0.7321], ["B", 0.7184, 0.8643, 0.8179], ["B", 0.0312, 0.3999, 0.6055], ["O", 0.5818, 0.538, 0.2643], ["O", 0.1279, 0.0563, 0.7513], ["O", 0.266, 0.0842, 0.3508], ["O", 0.7697, 0.878, 0.7101], ["B", 0.6244, 0.9633, 0.3473], ["B", 0.7521, 0.1339, 0.8239], ["O", 0.6001, 0.8754, 0.8267], ["O", 0.468, 0.2786, 0.8209], ["O", 0.3912, 0.7601, 0.5358], ["O", 0.1066, 0.7438, 0.3755], ["O", 0.7025, 0.5442, 0.9847], ["B", 0.6878, 0.5841, 0.6477], ["Nd", 0.9431, 0.6809, 0.4812], ["O", 0.4926, 0.4813, 0.8352], ["O", 0.8465, 0.1563, 0.1546], ["O", 0.8054, 0.708, 0.3227], ["O", 0.0016, 0.28, 0.6292], ["O", 0.3791, 0.2141, 0.1585], ["O", 0.9558, 0.086, 0.5775], ["O", 0.8874, 0.4157, 0.8599], ["Nd", 0.8567, 0.6235, 0.8832], ["O", 0.9238, 0.6651, 0.6918], ["O", 0.6565, 0.0332, 0.2595], ["B", 0.6596, 0.1461, 0.6319], ["B", 0.4345, 0.389, 0.7874], ["B", 0.0033, 0.6187, 0.1733], ["O", 0.8422, 0.3204, 0.0305], ["O", 0.1166, 0.6794, 0.6255], ["O", 0.2226, 0.4333, 0.4293], ["O", 0.5093, 0.9874, 0.0491], ["O", 0.7084, 0.4811, 0.7091], ["O", 0.4159, 0.3829, 0.0814], ["B", 0.7366, 0.7949, 0.2994], ["Nd", 0.5578, 0.1957, 0.3407], ["B", 0.1064, 0.3496, 0.0467], ["Nd", 0.1954, 0.7662, 0.9769], ["O", 0.606, 0.3872, 0.4023], ["O", 0.0768, 0.0115, 0.4267], ["O", 0.6617, 0.1394, 0.903], ["Nd", 0.7194, 0.0001, 0.0557], ["O", 0.0603, 0.7309, 0.8249], ["O", 0.8307, 0.3499, 0.2343], ["O", 0.3482, 0.4055, 0.706], ["O", 0.3577, 0.2724, 0.393], ["O", 0.5855, 0.2609, 0.1311], ["O", 0.2521, 0.9783, 0.5304], ["O", 0.2613, 0.1114, 0.8993], ["B", 0.184, 0.0566, 0.4575], ["B", 0.2771, 0.1897, 0.4104], ["B", 0.3155, 0.3963, 0.3596], ["Nd", 0.6099, 0.8559, 0.5937], ["O", 0.7895, 0.8404, 0.9119], ["O", 0.0618, 0.425, 0.1197], ["O", 0.6252, 0.6724, 0.6979], ["O", 0.1099, 0.6782, 0.1742], ["O", 0.1222, 0.4362, 0.6681], ["O", 0.2716, 0.3881, 0.2373], ["O", 0.6583, 0.1975, 0.5261], ["B", 0.1742, 0.0393, 0.8591], ["B", 0.9577, 0.2025, 0.5444], ["O", 0.3288, 0.6325, 0.9879], ["O", 0.3756, 0.8762, 0.9393], ["B", 0.162, 0.7029, 0.2839], ["Nd", 0.7689, 0.5437, 0.181], ["Nd", 0.4705, 0.0607, 0.837], ["Nd", 0.6575, 0.3725, 0.8898], ["Nd", 0.96, 0.934, 0.7649], ["Nd", 0.7675, 0.3815, 0.5355], ["O", 0.418, 0.4739, 0.3672], ["O", 0.6979, 0.8722, 0.3847]]}, "structure_after_r2scan": {"lattice_angstrom": [[11.313, -0.262, 0.026], [-0.262, 11.565, -0.093], [0.026, -0.093, 10.988]], "sites_fractional": [["Nd", 0.1653, 0.0482, 0.1279], ["B", 0.5735, 0.7671, 0.1654], ["B", 0.9476, 0.1444, 0.1818], ["B", 0.3474, 0.332, 0.1455], ["B", 0.3458, 0.7849, 0.6744], ["O", 0.253, 0.2902, 0.0674], ["O", 0.9181, 0.2296, 0.4179], ["O", 0.5317, 0.9662, 0.4186], ["B", 0.8422, 0.3174, 0.1699], ["Nd", 0.5322, 0.64, 0.8791], ["O", 0.3129, 0.0921, 0.7229], ["O", 0.8447, 0.0412, 0.8597], ["B", 0.5195, 0.3403, 0.1019], ["O", 0.9671, 0.4504, 0.5073], ["O", 0.0734, 0.3343, 0.9577], ["O", 0.7485, 0.5725, 0.4974], ["O", 0.5811, 0.6748, 0.0905], ["O", 0.2419, 0.6955, 0.2948], ["O", 0.9971, 0.5852, 0.2611], ["B", 0.2766, 0.9906, 0.6743], ["O", 0.9456, 0.0306, 0.1534], ["Nd", 0.151, 0.2345, 0.7609], ["B", 0.9548, 0.3628, 0.9623], ["B", 0.9923, 0.9813, 0.4882], ["O", 0.1804, 0.1792, 0.5378], ["O", 0.4799, 0.7841, 0.2392], ["Nd", 0.0595, 0.3951, 0.3065], ["O", 0.9614, 0.871, 0.5127], ["O", 0.0488, 0.2098, 0.2039], ["B", 0.0544, 0.676, 0.6826], ["O", 0.0807, 0.9225, 0.9389], ["Nd", 0.275, 0.5233, 0.6199], ["B", 0.5286, 0.4625, 0.3647], ["O", 0.7433, 0.1625, 0.7106], ["O", 0.9297, 0.6122, 0.0563], ["O", 0.386, 0.0199, 0.2085], ["O", 0.6824, 0.8372, 0.1758], ["Nd", 0.3386, 0.8774, 0.3622], ["O", 0.3096, 0.8876, 0.7345], ["Nd", 0.3841, 0.5918, 0.1853], ["O", 0.575, 0.0347, 0.6617], ["B", 0.4208, 0.9878, 0.0932], ["O", 0.3462, 0.6906, 0.746], ["B", 0.7047, 0.8334, 0.8002], ["B", 0.014, 0.3896, 0.5998], ["O", 0.5682, 0.538, 0.2802], ["O", 0.0906, 0.0293, 0.7546], ["O", 0.2919, 0.0964, 0.4023], ["O", 0.7502, 0.8794, 0.6928], ["B", 0.6355, 0.9691, 0.3535], ["B", 0.7592, 0.1099, 0.8252], ["O", 0.5832, 0.8372, 0.8156], ["O", 0.4751, 0.2565, 0.8339], ["O", 0.3895, 0.7883, 0.5592], ["O", 0.1748, 0.8696, 0.2253], ["O", 0.7013, 0.5375, 0.9385], ["B", 0.7012, 0.5632, 0.614], ["Nd", 0.935, 0.6664, 0.4509], ["O", 0.496, 0.4552, 0.795], ["O", 0.8368, 0.1972, 0.1646], ["O", 0.8036, 0.7153, 0.289], ["O", 0.9747, 0.2699, 0.6206], ["O", 0.4506, 0.2529, 0.1611], ["O", 0.9411, 0.0708, 0.5545], ["O", 0.894, 0.3858, 0.8627], ["Nd", 0.8747, 0.5954, 0.8523], ["O", 0.9316, 0.6804, 0.6642], ["O", 0.6652, 0.0534, 0.2763], ["B", 0.6511, 0.1241, 0.6289], ["B", 0.4252, 0.3551, 0.7922], ["B", 0.0134, 0.6252, 0.1441], ["O", 0.8957, 0.3741, 0.0738], ["O", 0.1275, 0.6601, 0.5877], ["O", 0.213, 0.4328, 0.4409], ["O", 0.5333, 0.9972, 0.0488], ["O", 0.7353, 0.466, 0.678], ["O", 0.4317, 0.418, 0.0765], ["B", 0.7402, 0.8071, 0.2842], ["Nd", 0.5069, 0.1661, 0.3493], ["B", 0.1571, 0.3612, 0.0531], ["Nd", 0.2298, 0.777, 0.9287], ["O", 0.58, 0.3613, 0.3878], ["O", 0.0882, 0.0167, 0.4142], ["O", 0.6761, 0.1408, 0.9113], ["Nd", 0.7422, 0.0203, 0.0729], ["O", 0.0811, 0.6978, 0.8031], ["O", 0.817, 0.3839, 0.2673], ["O", 0.3142, 0.3596, 0.744], ["O", 0.3562, 0.2882, 0.4517], ["O", 0.6339, 0.3495, 0.077], ["O", 0.2277, 0.9691, 0.5608], ["O", 0.1469, 0.1205, 0.9374], ["B", 0.1854, 0.0561, 0.4836], ["B", 0.2774, 0.1999, 0.466], ["B", 0.3215, 0.3989, 0.3905], ["Nd", 0.5959, 0.8349, 0.577], ["O", 0.7824, 0.7834, 0.876], ["O", 0.1416, 0.4554, 0.1197], ["O", 0.6344, 0.6473, 0.665], ["O", 0.1163, 0.6962, 0.1182], ["O", 0.0984, 0.4271, 0.679], ["O", 0.3068, 0.3802, 0.2588], ["O", 0.6436, 0.1846, 0.5249], ["B", 0.1073, 0.0223, 0.8782], ["B", 0.9471, 0.188, 0.5248], ["O", 0.3616, 0.6611, 0.9989], ["O", 0.3304, 0.9582, 0.0089], ["B", 0.174, 0.7541, 0.2171], ["Nd", 0.7385, 0.5457, 0.1468], ["Nd", 0.476, 0.0546, 0.8481], ["Nd", 0.6692, 0.3532, 0.8537], ["Nd", 0.9417, 0.8906, 0.7443], ["Nd", 0.7656, 0.357, 0.4817], ["O", 0.4164, 0.4867, 0.4191], ["O", 0.7119, 0.8784, 0.383]]}, "run_times": ["r²SCAN and HSE06 on the channel's crystal in our DFT code (4 atoms): 11 s on 16 vCPUs (Intel Xeon).", "melt, quench and vibrations of the glass with PET-MAD, 6 runs (115 atoms): 2,165 to 6,519 s each on 4 vCPUs (AMD EPYC).", "r²SCAN relaxation of the glass in our DFT code, 6 runs (115 atoms): 483 to 1,051 s each on 16 vCPUs (Intel Xeon).", "levels of the glass in our DFT code, once with HSE06 and twice with dielectric-dependent PBE0, 6 runs (115 atoms): 318 to 450 s each on 16 vCPUs (Intel Xeon).", "melt and quench of the insulator on the channel with PET-MAD, 10 runs (297 atoms): 1,228 to 1,714 s each on 16 vCPUs (AMD EPYC).", "r²SCAN relaxation of the stack in our DFT code, 10 runs (387 atoms): 677 to 1,624 s each on 16 vCPUs (Intel Xeon)."]}